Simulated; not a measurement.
{"formula": "SrCuSn", "space_group": "P-6m2", "property": "electric field gradients and quadrupole couplings", "method": {"name": "r²SCAN", "program": "dft", "known_error": "In our tests on 74 crystals, 83 quadrupole couplings of various elements lay typically 10% from the measured ones, and within 25% four times in five, though small ones can be far off."}, "notes": ["The gradients are for atoms at rest. Vzz is the tensor's principal value of largest size. A coupling is the size of eQVzz/h, for the isotope's tabulated quadrupole moment Q (Stone, IAEA, INDC(NDS)-0833, 2021).", "Spin–orbit coupling is left out, which can move the gradients at and beside Sn. In our tests it moved some heavy elements' by next to nothing, and Bi's in Bi₂Se₃ by over half."], "caution": "Some of these results are doubtful; see the notes after them.", "structure": {"cell": {"a": 4.581, "c": 4.344}, "sites": [["Sr", "1a", 0, 0, 0], ["Cu", "1d", "1/3", "2/3", 0.5], ["Sn", "1f", "2/3", "1/3", 0.5]], "relaxed_in": "r²SCAN", "starting_structure": "a guess, made by putting other elements into a known structure and scaling its cell"}, "values": {"sites": {"Sr": {"Vzz_1e21_V_per_m2": -1.45, "asymmetry": 0.0, "isotope": "87Sr", "quadrupole_coupling_size_MHz": 10.7, "highest_NQR_line_MHz": 1.78}, "Cu": {"Vzz_1e21_V_per_m2": 7.32, "asymmetry": 0.0, "Vzz_axis": "along c", "isotope": "63Cu", "quadrupole_coupling_size_MHz": 38.9, "highest_NQR_line_MHz": 19.5}, "Sn": {"Vzz_1e21_V_per_m2": 13.9, "asymmetry": 0.0}}}, "ground_state": {"method": "r²SCAN", "program": "dft", "energy_above_hull_meV_per_atom": 83, "magnetic_order": "none"}, "notes_on_the_results": {"notes": ["By Löwdin's projections, Cu's d orbitals hold 9.76 electrons, and dxy + dx²−y² − (dxz + dyz)/2 − dz² is −0.05, with z along the axis of Vzz. These counts move charge from anions to cations, so they compare only between sites with like neighbours, and to about 0.03 electron. A positive imbalance makes Vzz more positive, but uneven p orbitals, which aren't counted, often outweigh it.", "At Sr and Sn, a coarser mesh of k-points may change the gradient by up to a quarter, or by 0.04 × 10²¹ V/m² where it is small."]}, "run_times": {"this_property": ["r²SCAN single point with electric field gradients (3 atoms, 16,250 k-points): 15 s on 16 vCPUs (AMD EPYC).", "r²SCAN single point with electric field gradients (3 atoms, 6,156 k-points): 23 s on 4 vCPUs (AMD EPYC).", "r²SCAN single point (3 atoms, 3,600 k-points): 16 s on 4 vCPUs (AMD EPYC).", "Together these used 6.6 vCPU-minutes."]}}